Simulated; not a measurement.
{"formula": "TiV2Cr2", "space_group": "Cmcm", "property": "relaxed structure and formation energy", "method": {"name": "r²SCAN", "program": "dft", "known_error": "On magnetic metals in our tests, it missed measured formation enthalpies by 0.08 eV per atom and volumes by 2% on average. Its competing phases and elements may have used any of our builds. Put on one zero, their energies agreed within 0.13 meV per atom in nine of ten, but about one magnetic run in fifty ended in another state."}, "notes": ["A learned potential took the relaxation's first steps, and DFT finished it. No distortion of lower symmetry was looked for, except any that an order of spins or orbitals brings, so the crystal may be unstable against one.", "The hull is built from a list of measured and predicted phases of these elements, in the same method. Most of those were relaxed by a learned potential and then loosely by DFT, which in a few left the potential's cell as it was.", "In our tests the cohesive energies of 22 transition metals missed by 0.4 eV per atom on average, and a compound carries its elements' errors in proportion.", "The states at the Fermi level are averaged over about 0.1 eV.", "A label such as V1 counts that element's sites, in the structure's order.", "The formation energy is relative to ω-Ti (lower in r²SCAN than its usual form), bcc V and antiferromagnetic bcc Cr.", "Our list of phases has no other structure of this formula, so none was compared.", "r²SCAN puts the magnetic metals Cr, Fe and Co too low in energy beside many of their compounds, so one that has been made can seem unstable, most of all where that element is among its competing phases. In our tests, the formation energies of CoSb, Co₂P, Zr₂Co, HfCo₂, FeGe, FeSi and Cr₃Si lay about 0.1 to 0.2 eV per atom above measured ones, but those of Pt's alloys with Cr or Fe (CrPt₃, FePt, FePt₃ and Fe₃Pt) lay about as far below.", "r²SCAN can give a metal moments that are too large, or that the real one lacks, and can choose the wrong order."], "structure": {"cell": {"a": 3.02, "b": 21.211, "c": 4.299}, "sites": [["Ti", "4c", 0, 0.1491, 0.25], ["V", "4c", 0, 0.7577, 0.25], ["V", "4c", 0, 0.9493, 0.25], ["Cr", "4c", 0, 0.352, 0.25], ["Cr", "4c", 0, 0.5463, 0.25]], "relaxed_in": "r²SCAN", "before_relaxation": {"source": "a calculated one from the Alexandria database", "space_group": "Cmcm", "cell": {"a": 2.975, "b": 20.659, "c": 4.317}, "sites": [["Ti", "4c", 0, 0.1466, 0.25], ["V", "4c", 0, 0.7583, 0.25], ["V", "4c", 0, 0.9517, 0.25], ["Cr", "4c", 0, 0.3513, 0.25], ["Cr", "4c", 0, 0.5447, 0.25]]}}, "values": {"formation_energy_eV_per_atom": 0.055, "energy_above_hull_meV_per_atom": 65, "cohesive_energy_eV_per_atom": 4.15, "band_gap_eV": 0.0, "states_at_fermi_level_per_eV_per_atom": 0.99, "unenhanced_sommerfeld_coefficient_mJ_per_K2_per_mol_of_atoms": 2.34, "density_g_per_cm3": 6.12, "volume_Å3_per_atom": 13.77, "magnetic_order": "antiferromagnetic", "kind_of_order_is_decided_in_this_method": true, "net_moment_μB_per_formula_unit": 0.0, "dimensions_of_bonding": 3, "is_polar": false, "nearest_neighbours_Å": {"V–Cr": 2.51, "Ti–Cr": 2.63}, "neighbours": {"Ti": "6 Cr (4 at 2.63 and 2 at 2.65 Å), 6 V (2 at 2.75, 2 at 2.92 and 2 at 3.00 Å) and 2 Ti at 3.02 Å", "V1": "4 Cr (2 at 2.51 and 2 at 3.17 Å), 6 V (4 at 2.65 and 2 at 3.02 Å) and 4 Ti (2 at 2.75 and 2 at 2.92 Å)", "V2": "8 Cr (2 at 2.55, 2 at 2.56 and 4 at 2.63 Å), 2 Ti at 3.00 Å and 4 V (2 at 3.02 and 2 at 3.04 Å)", "Cr1": "6 V (2 at 2.51, 2 at 2.56 and 2 at 3.17 Å), 4 Ti at 2.63 Å and 4 Cr (2 at 3.02 and 2 at 3.04 Å)", "Cr2": "6 V (2 at 2.55 and 4 at 2.63 Å), 2 Ti at 2.65 Å and 6 Cr (2 at 2.91, 2 at 3.02 and 2 at 3.04 Å)"}, "lowest_mixture_of_other_formulas": [{"formula": "TiV2", "space_group": "I4/mmm", "share_of_atoms": 0.6, "formation_energy_eV_per_atom": -0.016, "structure_is_from": "Alexandria"}, {"formula": "Cr", "share_of_atoms": 0.4}], "energy_above_that_mixture_meV_per_atom": 65}, "run_times": {"relaxation_and_ground_state": ["The learned potential PET-OMat, first guess at the structure, which DFT may not use (10 atoms): 10 s on 4 vCPUs (AMD EPYC).", "r²SCAN single point (10 atoms, 80 k-points, spin-polarised): 51 s on 4 vCPUs (Intel Xeon).", "r²SCAN single point, 5 runs (10 atoms, 336 k-points, spin-polarised, light settings): 64 s to 3.2 min each on 16 vCPUs, summing to 10 min.", "r²SCAN relaxation, 4 runs (spin-polarised): from 15 s (10 atoms, 405 k-points, 7 steps) to 63 s (10 atoms, 384 k-points, 8 steps) on 16 vCPUs, summing to 2.6 min.", "r²SCAN single point, 48 runs (10 atoms, light settings): from 19 s (336 k-points) to 3.0 min (336 k-points, spin-polarised) on 4 vCPUs (Intel Xeon), summing to 76 min.", "r²SCAN single point, 19 runs (spin-polarised): from 7 s (20 atoms, 168 k-points, light settings) to 57 s (20 atoms, 160 k-points, light settings) on 16 vCPUs, summing to 8.7 min.", "r²SCAN single point, with its SCF unconverged, 4 runs (10 atoms, 336 k-points, spin-polarised, light settings): 7.0 to 13 min each on 4 vCPUs (Intel Xeon), summing to 40 min.", "r²SCAN single point with band energies (20 atoms, 360 k-points, bands at 198 k-points, spin-polarised): 76 s on 16 vCPUs (AMD EPYC).", "Together these used 14 vCPU-hours."]}}